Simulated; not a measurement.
{"step": "Ti(N(CH3)2)2Cl2* → Ti(N(CH3)2)Cl2* + N(CH3)2*", "covered_by": "CH3*, 10 in the cell, or 7.3 a nm²", "face": "γ-TiAl(110)", "about": "Part of a network of reactions for the thermal atomic layer deposition of TiAl on itself. The slab was cut from the crystal at rev-vdW-DF2's lattice (a = 2.808, c = 4.064 Å), and is 8.4 Å thick, with its lowest 57% of atoms held and Al outermost. Its indices are those of the usual four-atom cell, whose a is √2 times that one. In rev-vdW-DF2 it had the lowest surface energy, by only 1 to 3%, of 8 endings of 5 low-index faces that aren't polar, each in its smallest cell, at chemical potentials midway between those of the film's equilibria with its two neighbouring solids. In rev-vdW-DF2's tests of this slab with Cl, CO and an adatom, a finer k-mesh than the energies' moved an energy of adsorption by up to 0.02 eV (1.3%), a wider cell (where the site was the same) by 0.02 eV (1.4%), and more held layers by 0.09 eV (6.0%), where the percentages are of those energies' mean size. The film is taken to be this form of the crystal, though it may grow in another, or be amorphous. The clean slab has no moment in rev-vdW-DF2, but r²SCAN+rVV10 has a magnetic state that is 5 meV an atom lower, which isn't used.", "method": "Plane-wave PAW DFT in our DFT code. rev-vdW-DF2 made the structures and vibrations, from starts that learned potentials proposed, and r²SCAN+rVV10, optB88-vdW and RPBE are single points on those structures. optB88-vdW is close kin to rev-vdW-DF2, so their agreement shows little. RPBE has no dispersion, so it binds large fragments too weakly, to the slab and to each other. A star marks what is adsorbed. Energies are electronic, with no zero-point energy unless they say so. PET-MAD ran with D3 dispersion. The slab is Al48Ti36, with its lowest 48 atoms held, in a cell of 1.37 nm² by 30 Å, with a dipole correction. Its k-mesh is 2×2 shifted for structures and 3×3 for energies, which are extrapolated from a Gaussian smearing of 0.2 eV. Each energy had a search for lower electronic states. rev-vdW-DF2's also tested for a magnet, and the other methods have spin only where it found one. In a bond or a structure the slab's atoms are marked (s) and the layer's (l), and z is from the slab's highest atom under the layer alone. Atoms count as bonded within 1.22 times the sum of their covalent radii plus 0.1 Å, and hollows of different stacking aren't told apart. Wavenumbers are with the slab held still, so by the reduced mass the stretch of a bond to one of its atoms is too low, by up to about half where that atom is much the lighter. The layer is held still too, so the stretch of a heavy atom's bond to one of its light atoms can be several times too low. The layer's copies are spectators, and whatever the equation names is added to them. Every structure has that same count, which stay whole on the slab but are arranged anew, and its energy is taken against the layer alone, as its own search arranged it, which needn't be the lowest way. What is added can squeeze the spectators into the rest of a small cell, which can cost more than on a wide face at this coverage. Only a metal atom that is added, bare or in a complex, may bond to spectators, and not if one of its ligands is their like. Any other bond to one counts as another species, and so as another step. Whether such a layer would form, or last at a process's temperature, isn't tested here. Each reactant and product is at its lowest found, in a cell of its own with the whole layer. But Ti(N(CH3)2)2Cl2* was sought by landing the free molecule, so a lower form may lie behind a barrier. A path may pass through such a form, and the values still count from the given one.", "the_layer_alone_in_rev-vdW-DF2": {"copies_by_their_bonds": {"C to 1 Al": 8, "C to 1 Al and 2 Ti; H to 1 Ti (×2)": 2}, "it_rebuilds_the_face": "It moves atoms of the slab by up to about 1.2 Å."}, "search": "The learned potential PET-MAD began 18 scans and 40 guesses with the bonds half made, tried tops in 80 further arrangements of the spectators, and refined the lowest.", "known_errors": ["Against 15 barriers of small molecules on Ru, Rh, Ir and NiAl, derived from measurements (three are those of functionals that match molecular beams, one of them RPBE), the mean absolute error was 0.41 eV (46% of the mean size) in rev-vdW-DF2, 0.50 (55%) in r²SCAN+rVV10, 0.35 (39%) in optB88-vdW and 0.16 (18%) in RPBE. On average rev-vdW-DF2 put the 7 from the gas 0.56 eV (77%) too low, the 5 splittings on the surface 0.29 eV (31%) too low and the 3 recombinations 0.28 eV (22%) too high. In rev-vdW-DF2, 29 differences between them of over 0.2 eV (0.87 on average) were 58% off, and 86% had the right sign. So rev-vdW-DF2 missed our pass mark (0.2 eV and 25%, with differences under 50% off and 85% right in sign). RPBE met it. Trends between faces are barely tested. No measured case had a halogen, a precursor or a large ligand, or was on Mo or a silicide.", "In all 26 whole reactions that were checked against tabulated enthalpies (of metal halides, carbonyls and RuO₄), all four methods put the way from the gaseous precursor to the film too far uphill, by a mean 1.6 to 1.9 eV a molecule (47% to 57% of the mean size). Their spread doesn't show this error, and how it's shared among the steps is unknown.", "That check is of clean faces. Among spectators only two values were checked, water's binding among O on Ru and CO's barrier to burning among O on Rh (with 0.44 of a layer, against the measured 0.5), and the mean absolute error was 0.18 eV (20% of the mean size) in rev-vdW-DF2, 0.33 (37%) in r²SCAN+rVV10, 0.18 (21%) in optB88-vdW and 0.27 (30%) in RPBE. These are too few for a pass.", "A lower arrangement may exist. A fragment that is no step's reactant has seldom had such a start.", "Of 161 random states and tops on covered faces, a search twice as long from another seed found one lower by over 0.1 eV for 29 (18%), by 1.12 eV at most, and only a higher one for 25. It found one for 1 of the 2 that had none.", "In 14 random cases with no spin in the narrower cells, VASP's r²SCAN+rVV10 gave the saddles' heights over their two ends within 0.008 eV of this program's on average (1.0% of their mean size), and 0.04 eV at worst."], "outcome": "Its barrier is unknown, which doesn't show that the step is slow. At the top that was found, a spectator had reacted or been pushed off, or an atom of the slab had left its site. That may mean that the layer leaves it no room or reacts with it, or only that the search failed.", "notes": ["Ti(N(CH3)2)2Cl2* is bound differently on the clean face (Ti to 4 Al and 1 Ti; N to 1 Al (×2); Cl to 1 Al (×2)), so the two faces' values are of unlike states."], "doubts": ["Some of these results are doubtful; see the notes after them."], "notes_on_the_results": {"doubts": ["Ti(N(CH3)2)2Cl2*, with the layer, moves an atom of the slab by about 1.62 Å, so it doesn't simply lie on the face as that was cut.", "In rev-vdW-DF2 1 of 6 starts of Ti(N(CH3)2)2Cl2* didn't stay as they were. The lowest of those bonded to a spectator, or changed or pushed off one, 0.16 eV above the given state."]}, "run_times": ["a search for a fragment's layers with the learned potential PET-MAD (172 atoms): 9,040 s on 16 vCPUs (AMD EPYC).", "anneals by molecular dynamics, and relaxations with a learned potential, and not DFT (124 atoms): 92 s on one shared H100.", "relaxations with a learned potential, and not DFT (124 atoms): 2 s on one shared H100.", "rev-vdW-DF2 relaxation of a slab in our DFT code, 4 runs (124 atoms): 232 to 389 s each on 16 vCPUs (AMD EPYC).", "rev-vdW-DF2 single point on a slab in our DFT code, with a search for lower electronic states, 4 runs (124 to 145 atoms): 22 to 809 s each on 16 vCPUs (AMD EPYC, Intel Xeon).", "a search for a fragment's poses with the learned potential PET-MAD (105 atoms): 1,780 s on 16 vCPUs (AMD EPYC).", "a search for a step's saddles with the learned potential PET-MAD, 2 runs (105 to 145 atoms): 1,184 to 5,006 s each on 16 vCPUs (AMD EPYC, Intel Xeon).", "a search for a fragment's poses among spectators with the learned potential PET-MAD (145 atoms): 2,433 s on 16 vCPUs (AMD EPYC).", "rev-vdW-DF2 search for a saddle and its ends in our DFT code, with the learned potential PET-MAD choosing the steps (145 atoms): 3,602 s on 16 vCPUs (Intel Xeon).", "r²SCAN+rVV10 single point on a slab in our DFT code, with a search for lower electronic states, 2 runs (124 to 145 atoms): 508 to 516 s each on 16 vCPUs (Intel Xeon).", "optB88-vdW single point on a slab in our DFT code, with a search for lower electronic states, 2 runs (124 to 145 atoms): 55 to 87 s each on 16 vCPUs (AMD EPYC, Intel Xeon).", "RPBE single point on a slab in our DFT code, with a search for lower electronic states, 2 runs (124 to 145 atoms): 40 to 55 s each on 16 vCPUs (AMD EPYC).", "rev-vdW-DF2 force constants of an adsorbate by finite differences in our DFT code, 4 runs (145 atoms): 786 to 1,937 s each on 16 vCPUs (Intel Xeon)."]}